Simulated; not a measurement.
{"formula": "Li2CdGeBr6", "space_group": "R3", "property": "relaxed structure and formation energy", "method": {"name": "r²SCAN+rVV10", "program": "dft"}, "notes": ["A learned potential took the relaxation's first steps, and DFT finished it. No distortion of lower symmetry was looked for, except any that an order of spins or orbitals brings, so the crystal may be unstable against one.", "The hull is built from a list of measured and predicted phases of these elements, in the same method. Most of those were relaxed by a learned potential and then loosely by DFT, which in a few left the potential's cell as it was.", "A label such as Li1 counts that element's sites, in the structure's order.", "The formation energy is relative to bcc Li, hcp Cd, diamond Ge and solid Br₂.", "Our list of phases has no other structure of this formula, so none was compared.", "The gap of a halide in r²SCAN+rVV10 is typically 25 to 35% too narrow, by our tests."], "values": {"formation_energy_eV_per_atom": -1.145, "energy_above_hull_meV_per_atom": 33, "cohesive_energy_eV_per_atom": 2.9, "band_gap_eV": 2.88, "gap_is_direct": false, "least_direct_gap_eV": 3.1, "density_g_per_cm3": 4.4, "volume_Å3_per_atom": 25.57, "magnetic_order": "none", "dimensions_of_bonding": 3, "is_polar": true, "nearest_neighbours_Å": {"Li–Br": 2.67, "Cd–Br": 2.72, "Ge–Br": 2.76}, "neighbours": {"Li1": "6 Br (3 at 2.67 and 3 at 2.79 Å) [LiBr₆ octahedron, angles 84 to 95°]", "Li2": "6 Br (3 at 2.67 and 3 at 2.80 Å) [LiBr₆ octahedron, angles 85 to 96°]", "Cd": "6 Br (3 at 2.72 and 3 at 2.83 Å) [CdBr₆ octahedron, angles 83 to 99°]", "Ge": "6 Br (3 at 2.76 and 3 at 2.85 Å) [GeBr₆ octahedron, angles 83 to 98°]", "Br1": "2 Li at 2.67 and 2.80 Å, 1 Cd at 2.72 Å and 1 Ge at 2.85 Å", "Br2": "2 Li at 2.67 and 2.79 Å, 1 Ge at 2.76 Å and 1 Cd at 2.83 Å"}, "shortest_distances_of_other_pairs_Å": {"Li–Ge": 3.58, "Li–Cd": 3.6}, "lowest_mixture_of_other_formulas": [{"formula": "LiBr", "space_group": "Fm-3m", "share_of_atoms": 0.4, "formation_energy_eV_per_atom": -1.736, "structure_is_from": "the Materials Project"}, {"formula": "CdBr2", "space_group": "P6_3mc", "share_of_atoms": 0.3, "formation_energy_eV_per_atom": -1.048, "structure_is_from": "the Materials Project"}, {"formula": "GeBr2", "space_group": "P2_1/c", "share_of_atoms": 0.3, "formation_energy_eV_per_atom": -0.563, "structure_is_from": "the Materials Project"}], "energy_above_that_mixture_meV_per_atom": 33}, "structure": {"cell": {"a": 6.845, "c": 18.909}, "sites": [["Li", "3a", 0, 0, 0], ["Li", "3a", 0, 0, 0.4999], ["Cd", "3a", 0, 0, 0.1906], ["Ge", "3a", 0, 0, 0.6892], ["Br", "9b", 0.0121, 0.3246, 0.5925], ["Br", "9b", 0.0123, 0.6908, 0.0936]], "relaxed_in": "r²SCAN+rVV10", "before_relaxation": {"source": "a calculated one from the Alexandria database", "space_group": "R3", "cell": {"a": 6.969, "c": 19.184}, "sites": [["Li", "3a", 0, 0, 0], ["Li", "3a", 0, 0, 0.4982], ["Cd", "3a", 0, 0, 0.1901], ["Ge", "3a", 0, 0, 0.6879], ["Br", "9b", 0.0101, 0.3201, 0.5916], ["Br", "9b", 0.0101, 0.692, 0.0924]]}}, "notes_on_the_results": {"notes": ["Through its 6 Br, Li1 shares a face with 1 Cd, edges with 3 Ge, and corners with 6 Li (Li–Br–Li 135°) and 3 Cd. Through its 6 Br, Li2 shares a face with 1 Ge, edges with 3 Cd, and corners with 6 Li (Li–Br–Li 135°) and 3 Ge. Through its 6 Br, Cd shares a face with 1 Li, edges with 3 Li, and corners with 3 Li and 6 Ge. Through its 6 Br, Ge shares a face with 1 Li, edges with 3 Li, and corners with 3 Li and 6 Cd.", "No moments survive from a start with parallel spins.", "The band gap is indirect, from the zone-boundary point k = (0, 0.5, 1) to the zone-boundary point k = (0.5, 0, 0.5). The least direct gap lies at a point near k = (0.45, −0.09, 0.45). Here k is in the reciprocal axes of the conventional cell."], "on_the_method": {"known_error": "On compounds with a large volume per atom in our tests, it missed measured formation enthalpies by 0.06 eV per atom and volumes by 1.7% on average. Its competing phases and elements may have used any of our builds. Put on one zero, their energies agreed within 0.13 meV per atom in nine of ten, but about one magnetic run in fifty ended in another state."}}, "run_times": {"relaxation_and_ground_state": ["The learned potential PET-MAD, first guess at the structure, which DFT may not use (10 atoms): 8 s on 4 vCPUs (Intel Xeon).", "r²SCAN+rVV10 single point, 2 runs (10 atoms): 22 s (50 k-points, spin-polarised) and 25 s (196 k-points) on 4 vCPUs (Intel Xeon).", "r²SCAN+rVV10 relaxation (10 atoms, 50 k-points, 5 steps): 9 s on 16 vCPUs (Intel Xeon).", "r²SCAN+rVV10 single point with band energies, 4 runs (10 atoms, 50 k-points): from 11 s (bands at 15 k-points) to 25 s (bands at 42 k-points) on 4 vCPUs (Intel Xeon), summing to 68 s.", "Together these used 11 vCPU-minutes."]}}